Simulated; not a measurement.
{"formula": "MgZnS2", "space_group": "Pmc2_1", "property": "point defect", "of": {"defect": "interstitial S"}, "method": {"name": "HSE06 supercell at one k-point, with the atoms held where r²SCAN left them after a search in PBEsol, and corrected for its size", "program": "VASP 6.6.1, with our DFT code for the band gap and the permittivities, and pydefect 0.10.1 for the correction"}, "notes": ["Charges from +2 to −2 were calculated, in a supercell of 48 atoms whose images lie 10.1 Å apart. There, at one mean-value k-point, away from Γ, VASP relaxed 17 defect structures with PBEsol, and then, with r²SCAN, the best at each charge that the defect held. A relaxation stops, often at its first step in the second functional, once it is predicted to gain under 4 meV more in the first or 8 meV in the second, and that gain is counted. One that runs out of steps may have up to 50 meV left. The size correction (after Kumagai and Oba) uses a static permittivity of 7.1 to 7.6 by axis.", "Each charge's spin was chosen at a k-point that splits degenerate levels, and in PBEsol unless another came close there, so a higher one may be the true one. Only its likeliest places were calculated, so a lower one may have been missed. Only the nearest neighbours are listed, so longer bonds may be left out.", "The remaining notes are on the crystal's structure and ground state.", "The gap in r²SCAN is typically 20 to 30% too narrow, by our tests."], "caution": "Some of these results are doubtful; see the notes after them.", "values": {"host_band_gap_eV": 3.88, "stable_charges": [2, 1, 0, -2], "transition_levels": [{"charges": "+2/+1", "above_valence_band_eV": 0.33, "below_conduction_band_eV": 3.55}, {"charges": "+1/0", "above_valence_band_eV": 0.47, "below_conduction_band_eV": 3.41}, {"charges": "0/-2", "above_valence_band_eV": 3.06, "below_conduction_band_eV": 0.83}]}, "structure": {"cell": {"a": 3.906, "b": 6.795, "c": 6.368}, "sites": [["Mg", "2a", 0, 0.1708, 0], ["Zn", "2b", 0.5, 0.336, 0.5], ["S", "2a", 0, 0.1737, 0.3853], ["S", "2b", 0.5, 0.3434, 0.8679]], "relaxed_in": "r²SCAN", "starting_structure": "a calculated one from the Alexandria database"}, "ground_state": {"method": "r²SCAN", "program": "our DFT code", "energy_above_hull_meV_per_atom": 26, "magnetic_order": "none"}, "notes_on_the_results": {"notes": ["VASP then ran HSE06 on five of the defect's structures and on the perfect cell, with the atoms held. Those are the states that were stable in r²SCAN or might become so, and the hybrid hasn't tested any other charge. The valence-band top is the perfect cell's highest level, moved by r²SCAN's step from its k-point to the true top, and the gap of 3.9 eV is HSE06's by our DFT code.", "As the Fermi level rises through the gap, the defect's charge goes from +2 to +1, then 0, then −2. (+2/+1) lies 0.33 eV above the valence-band top and 3.55 eV below the conduction-band bottom. (+1/0) lies 0.47 eV above the valence-band top and 3.41 eV below the conduction-band bottom. (0/−2) lies 3.06 eV above the valence-band top and 0.83 eV below the conduction-band bottom. It takes more than one electron at once (negative U), and there the charge −1 lies 0.29 eV higher.", "Counting from the valence-band top, the study from r²SCAN's energies, in the same gap, has (+2/+1) at 0.13 eV; (+1/0) at 0.57 eV; (0/−2) at 3.03 eV.", "At a charge of −2, it has 2 Zn at 2.38 to 2.79 Å and 4 Mg at 2.47 to 2.57 Å. At a charge of 0, it has 1 S at 2.11 Å, 1 Zn at 2.31 Å and 2 Mg at 2.55 Å, and one S atom has moved 1.1 Å away from it. At a charge of +1, with one unpaired electron and 70% of the atoms' spin on two S, it has 1 S at 2.03 Å and 1 Zn at 2.38 Å, and one S atom has moved 1.1 Å away from it. At a charge of +2, it has 2 S at 2.10 Å and 1 Zn at 2.36 Å, and one Zn atom has moved 1.3 Å away from it.", "Not every starting structure settled in the search for a distortion that traps a hole at a charge of −2, so a lower state at a charge of −1 may have been missed.", "The charge +1 is stable by only 0.07 eV, which is within this method's error, so it may not be stable at all. HSE06 often makes so wide a gap too narrow, by a few tenths of an eV or, in the widest, by over 2 eV, so levels may lie further from one edge or both than is given, and one just inside the true gap may be missed."], "on_the_method": {"known_error": "This sort of defect wasn't checked systematically, but donors' levels deeper than 0.1 eV were 0.3 eV from measured ones on average, and anion vacancies' 0.5 eV."}}, "run_times": {"this_property": ["Our DFT code, r²SCAN single point (8 atoms, 54 k-points): 7 s on 4 vCPUs (AMD EPYC).", "Our DFT code, HSE06 single point with band energies (8 atoms, 45 k-points, bands at 1 k-point): 25 s on 16 vCPUs (AMD EPYC).", "Our DFT code, r²SCAN single point with band energies (8 atoms, 128 k-points, bands at 4 k-points): 10 s on 4 vCPUs (AMD EPYC).", "Our DFT code, r²SCAN DFPT Γ-point phonons, permittivity and Born charges with their ground state (8 atoms, 54 k-points, further k-points of its own for the field's response): 44 s on 16 vCPUs (Intel Xeon).", "pydefect, finite-size charge corrections, 30 runs: 2 to 6 s each on 4 vCPUs (AMD EPYC), summing to 1.7 min.", "Its runs, timed or not, include those on the perfect crystal, and the semilocal search for the defect's structures."]}}